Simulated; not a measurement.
{"formula": "Y2HfRh2", "space_group": "P4/mbm", "property": "Bader charges", "method": {"name": "r²SCAN, with Bader's analysis of the density", "program": "our DFT code", "known_error": "In our tests on over 100 crystals, our DFT code's and VASP's mean charges of an element differed by 0.01 e in the median, and by about 0.3 e at most, in perchlorates, where our DFT code's match a calculation with all the electrons."}, "notes": ["A Bader charge is not an oxidation state: in a salt it's usually smaller, and in an alloy it also counts how the atoms share the space.", "Our own script averages the atoms' charges, and gives any maximum of the density on a bond between two like atoms of a non-metal or metalloid to those atoms.", "Electrons between the atoms, as in an electride, count as an atom's unless the density has a maximum there.", "The values leave out spin–orbit coupling."], "structure": {"cell": {"a": 7.049, "c": 4.346}, "sites": [["Y", "4g", 0.171, 0.671, 0], ["Hf", "2b", 0, 0, 0.5], ["Rh", "4h", 0.3599, 0.8599, 0.5]], "relaxed_in": "r²SCAN", "starting_structure": "a calculated one from the Alexandria database"}, "values": {"mean_charges_e": {"Y": 1.56, "Hf": 0.76, "Rh": -1.95}, "mean_basin_volumes_Å3": {"Y": 15.9, "Hf": 21.6, "Rh": 27.3}}, "ground_state": {"method": "r²SCAN", "program": "our DFT code", "energy_above_hull_meV_per_atom": 91, "magnetic_order": "none"}, "run_times": {"this_property": ["Our DFT code, r²SCAN single point with Bader charges (10 atoms, 400 k-points): 30 s on 4 vCPUs (AMD EPYC)."]}}